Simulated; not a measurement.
{"formula": "SrCuV2O7", "space_group": "Pnma", "property": "band gap", "method": {"name": "HSE06, without phonons or spin–orbit coupling", "program": "dft", "known_error": "In our tests on nine magnetic oxides of copper, HSE06's gap was always wider than the measured one, by 1.4 eV on average."}, "notes": ["The least direct gap is taken within one spin.", "HSE06's band edges were sought on its k-mesh, at points where the ground state's bands lie at or near their edges, and where its own levels pointed to a narrower gap. So a place that symmetry doesn't fix is usually taken from those bands, and is only rough.", "Excitations within a partly filled d shell can absorb light far below this gap.", "Coordinates of k are in the reciprocal axes of the conventional cell.", "The remaining notes are on the crystal's structure and ground state.", "r²SCAN can choose the wrong magnetic order, or give one to a crystal that really has none."], "caution": "The crystal's structure or ground state is in some doubt; see the notes after the results.", "structure": {"cell": {"a": 14.441, "b": 5.453, "c": 7.409}, "sites": [["Sr", "4c", 0.2, 0.25, 0.1184], ["Cu", "4c", 0.1368, 0.25, 0.6116], ["V", "4c", 0.3887, 0.25, 0.8571], ["V", "4c", 0.4111, 0.25, 0.3865], ["O", "4c", 0.0247, 0.25, 0.1342], ["O", "4c", 0.3696, 0.25, 0.6175], ["O", "4c", 0.4945, 0.25, 0.9265], ["O", "8d", 0.1417, 0.0008, 0.7959], ["O", "8d", 0.1713, 0.4982, 0.4357]], "relaxed_in": "r²SCAN", "starting_structure": "a measured one from the Crystallography Open Database"}, "values": {"band_gap_eV": 3.62, "gap_type": "between opposite spins", "valence_top_at": "near k = (0, 0, 0.33)", "conduction_bottom_at": "Γ", "least_direct_gap_eV": 3.97, "least_direct_gap_at": "Γ", "sizes_of_the_largest_moments_within_atomic_spheres_μB": {"Cu": 0.76}}, "ground_state": {"method": "r²SCAN", "program": "dft", "energy_above_hull_meV_per_atom": 7, "band_gap_eV": 1.41, "magnetic_order": "ferromagnetic", "kind_of_order_is_decided_in_this_method": false}, "notes_on_the_results": {"notes": ["The valence top is in the majority spin, and the conduction bottom in the other.", "At their nearest, the two edges' k-points lie 0.28 Å⁻¹ apart.", "The remaining notes are on the crystal's structure and ground state.", "The magnetic order is undecided, since the lowest states are too close to rank with confidence."]}, "run_times": {"this_property": ["HSE06 single point with band energies (44 atoms, 18 k-points, bands at 8 k-points, spin-polarised): 2.5 min on 32 vCPUs (AMD EPYC)."]}}